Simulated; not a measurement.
{"formula": "Zn2CoF6", "space_group": "R3", "property": "band gap and magnetic moments under pressure", "method": {"name": "r²SCAN+U (U = 2.3 eV on Co), from cells of slightly less and more volume with the shape and atoms relaxed, at 0 K", "program": "dft", "known_error": "In our tests of r²SCAN on nine mostly stiff crystals without moments, the gap's dE/d ln V was on average 1.0 eV from the measured one and its dE/dP 7 meV per GPa, though a soft crystal's error per GPa can be many times that, and those tests say nothing of a magnet's slopes."}, "notes": ["The remaining notes are on the crystal's structure and ground state.", "In our tests on five chlorides and bromides, the gap in r²SCAN with a U was up to 1.5 eV too narrow. We have tested no fluoride, whose gap may be several eV too narrow.", "r²SCAN+U can choose the wrong magnetic order, or give one to a crystal that really has none."], "caution": "The crystal's structure or ground state is in some doubt; see the notes after the results.", "structure": {"cell": {"a": 5.242, "c": 14.018}, "sites": [["Zn", "3a", 0, 0, 0], ["Zn", "3a", 0, 0, 0.2005], ["Co", "3a", 0, 0, 0.5038], ["F", "9b", 0.0005, 0.3474, 0.258], ["F", "9b", 0.0256, 0.6291, 0.7664]], "relaxed_in": "r²SCAN+U (U = 2.3 eV on Co)", "starting_structure": "a calculated one from the Alexandria database"}, "values": {"gap_slope_with_pressure_meV_per_GPa": 17.0, "gap_slope_with_log_volume_eV": -1.15, "least_direct_gap_slope_with_log_volume_eV": -1.15, "log_moment_slope_with_log_volume": -0.01, "hydrostatic_bulk_modulus_GPa": 67.9}, "ground_state": {"method": "r²SCAN+U", "program": "dft", "energy_above_hull_meV_per_atom": 72, "band_gap_eV": 3.5, "magnetic_order": "antiferromagnetic", "kind_of_order_is_decided_in_this_method": false}, "notes_on_the_results": {"notes": ["With 2% less and more volume (steps of 0.02 in ln V), and the shape and atoms relaxed, in the same magnetic order, the pressure changes by +1.40 and −1.32 GPa, which is a bulk modulus of 67.9 GPa. Each 1% of volume changes a by 0.31% and c by 0.38%.", "The r²SCAN+U gap changes by +24 meV when squeezed and by −22 meV when stretched, so dE/d ln V is −1.15 eV and dE/dP is 17.0 meV per GPa.", "The gap stays direct, so the least direct gap has nearly the same slope.", "The integral of the spin density's size, which is 0.34 μB per atom, changes by +0.02% when squeezed and by −0.02% when stretched, so d ln m/d ln V is −0.01.", "The remaining notes are on the crystal's structure and ground state.", "The magnetic order is undecided, since the lowest states are too close to rank with confidence.", "The gap depends on the order: in r²SCAN+U and on the same k-points, another state, with a net moment of 3.0 μB per formula unit, has a gap that is 0.08 eV narrower."]}, "run_times": {"this_property": ["r²SCAN+U relaxation in a fixed cell, 9 runs (18 atoms, 168 k-points, spin-polarised): from 53 s (3 steps) to 90 s (4 steps) on 16 vCPUs (AMD EPYC), summing to 11 min.", "r²SCAN+U single point with band energies, 3 runs (18 atoms, 168 k-points, spin-polarised): from 42 s to 48 s (both of those: bands at 94 k-points) on 16 vCPUs (AMD EPYC), summing to 2.2 min.", "Together these used 3.6 vCPU-hours."]}}